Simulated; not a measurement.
{"property": "adsorption energy", "adsorbate": "NbCl5", "adsorbate_name": "niobium pentachloride", "adsorbate_formula": "Cl5Nb", "surface": "bare TiN(100)", "series": ["Adsorption of the compounds MCl5 on bare TiN(100), changing the central atom M", "Adsorption of NbCl5 on the metals, nitrides and oxides that meet in selective deposition, changing the surface"], "definition": "The energy of the slab with one adsorbate, less those of the relaxed clean slab and the free adsorbate, so that a negative one means binding. It has no zero-point, thermal or spin–orbit term.", "method": "Plane-wave PAW DFT, with a dipole correction and Gaussian smearing of 0.2 eV, extrapolated to none. r²SCAN+rVV10 relaxed the slabs at a cutoff of 570 eV with a shifted 2×2 mesh, and their energies are single points with a Γ-centred 3×3 mesh. rev-vdW-DF2 and vdW-DF2 each relaxed the lowest structure and its references again, with no search of its own (so a looser form may be lower in it) and with the slab scaled to its own lattice, at 510 eV (570 for vdW-DF2). The free adsorbate is in a box, at Γ with 0.01 eV of smearing. The DFT code's cutoffs are the middle of a smooth edge, and its single points have its search for lower electronic states. Its runs with the adsorbate are spin-polarised, with a free moment.", "slab": "The slab was cut from the bulk crystal, with 4 atomic layers. The lowest 2 are held at the bulk's places. Its cell has 52 Ti and 52 N, and one adsorbate on one side, which is 0.86 per nm².", "search": "The learned potential PET-MAD with D3 and another learned potential proposed poses from 208 starts and 48 further moves. DFT took a few steps in 5 trials, and went on to relax 1. The search was for the whole molecule, and didn't look for its reactions, whose products may lie much lower. Starts were put in contact, so a barrier may lie between the gas and a structure here.", "known_errors": "Against 5 measured energies of small molecules on RuO₂, IrO₂ and TiN, r²SCAN+rVV10 failed our check. It missed them by 0.47 eV on average (41% of their mean), mostly binding too strongly. The other methods' errors in the energies were 31% in rev-vdW-DF2, 17% in vdW-DF2 and 36% in RPBE. None of those adsorbates had Cl or Nb. Against the RPA on its own structures, on Cu, Ru, Mo and TiN, r²SCAN+rVV10 bound molecules more strongly by 0.42 eV on average (44%, in 38 cases), and atoms and radicals by 0.45 eV (12%, in 17). rev-vdW-DF2 did so by 21% and 13%. In 70 random cases, two searches that were at least as thorough as this one differed by over 0.05 eV in five (by up to 1.2 eV, or about 50%), and in a sixth only one of them found a minimum with the molecule whole. So a lower structure is missed in a few per cent or more. In 25 cases, 1.3 to 2 times the area moved the energy by 0.02 eV on average (1%), and 0.19 at most. On ten metallic faces two more held layers moved CO's and O's energies by 0.06 eV on average (2%), and by 0.13 at most. ", "adsorption_energy_eV": {"r²SCAN+rVV10": -5.25, "rev-vdW-DF2": -4.57, "vdW-DF2": -4.0}, "agreement": "The 3 functionals agree on the sign. They span 1.25 eV, or 24% of r²SCAN+rVV10's value.", "log10_of_the_desorption_rate_per_s": {"about": "Only an estimate, which takes the binding energy for the barrier. Its prefactor of 1e16 per second is assumed, and could be off by two or three powers of ten. Each 0.1 eV of error in the energy is about another, and r²SCAN+rVV10 mostly binds too strongly, so the true rate is probably higher, and may lie outside the range. A reaction may come first.", "150 °C": {"r²SCAN+rVV10": -47, "range_over_the_functionals": [-47, -32]}, "300 °C": {"r²SCAN+rVV10": -30, "range_over_the_functionals": [-30, -19]}}, "in_r²SCAN+rVV10": {"geometry": {"about": "A bond here is a distance within 0.4 Å of the sum of two covalent radii, or 0.3 Å with H.", "binding": "4 of its Cl are each bonded to 1 Ti of the surface; its Nb is bonded to 1 N of the surface.", "bonds_to_the_surface": {"adsorbate Cl (which had bonds to 1 Nb) to surface Ti (which had 5 N among its neighbours)": {"ang": [2.44, 2.44, 2.44, 2.44], "bond_index_ICOBI": [0.45, 0.45, 0.45, 0.45]}, "adsorbate Nb (which had bonds to 5 Cl) to surface N (which had bonds to 5 Ti)": {"ang": [2.18], "bond_index_ICOBI": [0.56]}}, "height_of_its_lowest_Nb_over_the_outermost_N_and_Ti_ang": 2.38, "its_most_changed_bonds_free_and_adsorbed_ang": {"Nb–Cl": [[2.272, 2.483], [2.273, 2.483], [2.324, 2.483], [2.324, 2.483]]}, "largest_move_in_the_slab_but_for_H_ang": {"Ti": 0.22}, "shortest_distance_to_its_periodic_images_ang": 5.98}, "parts_of_the_energy_eV": {"straining_the_slab": 1.17, "straining_the_adsorbate": 2.17, "between_its_periodic_images_without_the_slab": 0.0, "joining_the_two_in_those_shapes": -8.59}, "rVV10's_term_within_the_whole_eV": -0.75, "bader_charges_e": {"net_on_the_adsorbate's_atoms": -1.27, "at_its_closest_bonds_before_and_after": {"adsorbate Cl (which had bonds to 1 Nb)": [-0.51, -0.66], "surface Ti (which had 5 N among its neighbours)": [1.84, 1.87], "adsorbate Nb (which had bonds to 5 Cl)": [2.41, 1.96], "surface N (which had bonds to 5 Ti)": [-1.78, -1.9]}}, "dipole_of_the_free_adsorbate_debye": 0.01, "work_function_clean_and_covered_eV": [2.78, 5.07], "d_band_centre_of_the_clean_site_from_the_fermi_level_eV": {"Ti": 0.83}, "moments_muB": {"free_adsorbate": 0.0, "clean_slab": 0.0, "slab_with_the_adsorbate": 0.76, "of_which_on_the_adsorbate_by_hirshfeld": 0.95}, "vibrations": {"about": "Harmonic and unscaled. The slab is fixed but for atoms bonded to the adsorbate (unless 6.5 or more times as heavy as their partner), so some modes are partly the slab's. The zero-point change is with all of it fixed. The adsorbed list has only modes with over 12% of their kinetic energy on the adsorbate, so it may lack the Nb–N stretching against the surface, in which mostly the slab's lighter atom moves. Modes against the surface are rough, and those under 100 cm⁻¹ aren't listed.", "free_per_cm": [433, 431, 396, 392, 320, 182, 182, 176, 147, 147], "adsorbed_per_cm": [358, 330, 330, 313, 311, 268, 268, 250, 247, 242, 205, 205, 199, 198, 142, 142, 127, 127, 103, 103], "change_of_zero_point_energy_on_adsorption_eV": 0.03}, "structure": {"about": "In Å, from the slab's nearest atom, with z along the outward normal.", "cell_ang": [[10.77, 0.0, 0.0], [0.0, 10.77, 0.0], [0.0, 0.0, 27.0]], "adsorbate": ["Nb 0.00 0.00 2.18", "Cl 0.48 -2.43 2.30", "Cl 0.00 0.00 4.54", "Cl -0.48 2.43 2.30", "Cl -2.43 -0.48 2.30", "Cl 2.43 0.48 2.30"], "nearest_atoms_of_the_slab": ["N 0.00 0.00 0.00", "Ti -2.12 -0.42 -0.12", "Ti -0.42 2.12 -0.12", "Ti 0.42 -2.12 -0.12", "Ti 2.12 0.42 -0.12", "N -4.18 -0.84 -0.21", "N 0.84 -4.18 -0.21", "N -0.84 4.18 -0.21", "N 4.18 0.84 -0.21", "N -1.67 -2.51 -0.20", "N -2.51 1.67 -0.20", "N 2.51 -1.67 -0.20", "N 1.67 2.51 -0.20", "Ti -1.25 -4.56 -0.29", "Ti -4.56 1.25 -0.29", "Ti 4.56 -1.25 -0.29", "Ti 1.25 4.56 -0.29", "Ti -3.74 -2.91 -0.29", "Ti -2.91 3.74 -0.29", "Ti 2.91 -3.74 -0.29", "Ti 3.74 2.91 -0.29"]}}, "as_the_other_functionals_relaxed_it": {"rev-vdW-DF2": {"lattice_longer_by_percent": 0.1, "bond_from_its_Cl_to_Ti_ang": 2.45}, "vdW-DF2": {"lattice_longer_by_percent": 2.5, "binding": "Its Nb is bonded to 1 N of the surface; 4 of its Cl are each bonded to 1 Ti of the surface.", "bond_from_its_Nb_to_N_ang": 2.23}}, "orbital_levels_from_the_vacuum_eV": {"about": "An empty level within 1.2 eV of the vacuum is left out.", "r²SCAN+rVV10": {"free_adsorbate": {"highest_filled": -8.13, "lowest_empty": -4.95}}}, "runs_below": "They are those on the slab with its adsorbate, and any that ran out of memory. The references' had like inputs, and are left out with their warnings. The first steps were stopped after six on purpose, which the DFT code can call a failure.", "run_times": ["relaxations with a learned potential, and not DFT (110 atoms): 20 s on one shared H100.", "search for poses with the learned potential PET-MAD-S 1.6.0 and D3 (110 atoms): 659 s on 16 vCPUs (Intel Xeon).", "r²SCAN+rVV10 first steps from several poses in the DFT code, 2 runs (110 atoms): 365 to 808 s each on 8 vCPUs (AMD EPYC).", "r²SCAN+rVV10 forces at displaced structures, for vibrations, in the DFT code (110 atoms): 3,902 s on 8 vCPUs (AMD EPYC).", "r²SCAN+rVV10 single point (110 atoms): 1,080 s on 16 vCPUs (Intel Xeon).", "run in the DFT code that needed more memory, 4 runs: 117 to 492 s each on 8 vCPUs (AMD EPYC).", "r²SCAN+rVV10 relaxation (110 atoms): 349 s on 16 vCPUs (Intel Xeon).", "run in the DFT code that needed more memory: 763 s on 16 vCPUs (Intel Xeon).", "r²SCAN+rVV10 single point (110 atoms): 1,123 s on 32 vCPUs (Intel Xeon).", "rev-vdW-DF2 relaxation (110 atoms): 258 s on 8 vCPUs (AMD EPYC).", "rev-vdW-DF2 single point (110 atoms): 55 s on 16 vCPUs (AMD EPYC).", "vdW-DF2 relaxation (110 atoms): 211 s on 16 vCPUs (AMD EPYC).", "vdW-DF2 single point (110 atoms): 178 s on 32 vCPUs (AMD EPYC).", "r²SCAN+rVV10 forces at displaced structures, for vibrations, in the DFT code (110 atoms): 4,300 s on 16 vCPUs (AMD EPYC)."]}